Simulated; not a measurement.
{"formula": "Ag2MnP2S6", "space_group": "C2/c", "property": "band gap and magnetic moments under pressure", "method": {"name": "r²SCAN+rVV10, from cells of slightly less and more volume with the shape and atoms relaxed, at 0 K", "program": "dft", "known_error": "In our tests of r²SCAN on nine mostly stiff crystals without moments, the gap's dE/d ln V was on average 1.0 eV from the measured one and its dE/dP 7 meV per GPa, though a soft crystal's error per GPa can be many times that, and those tests say nothing of a magnet's slopes."}, "notes": ["Its molecules, chains or layers are only weakly bound to one another, so the modulus, and any slope per GPa, is rough.", "The remaining notes are on the crystal's structure and ground state.", "Without a U, the gap in r²SCAN+rVV10 of a compound with moments on an open d shell can be several times too narrow.", "r²SCAN+rVV10 can choose the wrong magnetic order, or give one to a crystal that really has none."], "caution": "Some of these results are doubtful; see the notes after them.", "structure": {"cell": {"a": 6.319, "b": 10.925, "c": 13.271, "beta": 98.62}, "sites": [["Ag", "8f", 0.0413, 0.082, 0.3657], ["Mn", "4e", 0, 0.4176, 0.25], ["P", "8f", 0.0301, 0.2507, 0.8355], ["S", "8f", 0.064, 0.4179, 0.62], ["S", "8f", 0.1505, 0.1127, 0.6179], ["S", "8f", 0.1506, 0.2777, 0.1231]], "relaxed_in": "r²SCAN+rVV10", "starting_structure": "a guess, made by putting other elements into another crystal's structure, and relaxing or resizing it with learned potentials"}, "values": {"gap_slope_with_pressure_meV_per_GPa": null, "gap_slope_with_log_volume_eV": null, "least_direct_gap_slope_with_log_volume_eV": 1.45, "log_moment_slope_with_log_volume": 0.05, "hydrostatic_bulk_modulus_GPa": 35.5}, "ground_state": {"method": "r²SCAN+rVV10", "program": "dft", "energy_above_hull_meV_per_atom": 0, "band_gap_eV": 2.25, "magnetic_order": "antiferromagnetic"}, "notes_on_the_results": {"notes": ["With 2% less and more volume (steps of 0.02 in ln V), and the shape and atoms relaxed, in the same magnetic order, the pressure changes by +0.79 and −0.63 GPa, which is a bulk modulus of 35.5 GPa. Each 1% of volume changes a by 0.15%, b by 0.14% and c by 0.71%, and the angles too.", "The r²SCAN+rVV10 gap changes by −56 meV when squeezed and by +40 meV when stretched. Those make no single slope, as the top of the valence bands moves to another k-point when stretched. The squeezed side alone gives a dE/d ln V of 2.82 eV and the stretched side 2.02, and neither counts as a result.", "The least direct gap changes by −33 meV when squeezed and by +25 meV when stretched, so its dE/d ln V is 1.45 eV and its dE/dP is −40.8 meV per GPa.", "The integral of the spin density's size, which is 0.45 μB per atom, changes by −0.11% when squeezed and by +0.10% when stretched, so d ln m/d ln V is 0.05."]}, "run_times": {"this_property": ["r²SCAN+rVV10 relaxation in a fixed cell, 9 runs (44 atoms, 54 k-points, spin-polarised): from 47 s (2 steps) to 1.9 min (5 steps) on 16 vCPUs (AMD EPYC), summing to 12 min.", "r²SCAN+rVV10 single point with band energies, 3 runs (44 atoms, 54 k-points, spin-polarised): from 48 s (bands at 22 k-points) to 65 s (bands at 21 k-points) on 16 vCPUs (AMD EPYC), summing to 2.8 min.", "Together these used 4.0 vCPU-hours."]}}